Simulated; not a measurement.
{"formula": "Sr2Ir4GaSi3", "space_group": "P-4m2", "property": "optical response and colour of a metal", "method": {"name": "r²SCAN", "program": "dft", "known_error": "In our tests on 21 metals, its reflectance near 633 nm missed the measured one by 4 percentage points in the median, but by 19 to 28 in copper, TiN and AuAl₂, and in an earlier test by 38 in VN."}, "notes": ["The spectrum is that of independent particles, without local fields or spin–orbit coupling. The free electrons' damping isn't calculated, but taken as 0.1 eV. The transitions between bands are smeared by 0.1 eV, and their lifetimes, which would smooth peaks and dips, are left out.", "A reflectance is a flat surface's at normal incidence, and the colour is that of its mirror reflection in daylight. They and ε are means over polarisations. The film is free-standing and has that mean ε, and the sunlight is AM1.5G. The sphere is far smaller than the wavelength, and a value for a range is a mean over photon energy. The dip is the lowest clear local minimum from 390 to 750 nm, and its place is only rough.", "The lowest plasmon is taken as the first energy at which ε₁ rises through zero with an ε₂ under 2, or under 5 if that zero is sharp. The strongest peak of energy loss can lie far higher. Over 8 eV ε₁ often grazes zero, so the plasmon can be many eV wide, and another zero could have counted. Its energy hasn't been tested against measurement."], "values": {"unscreened_plasma_energy_of_free_electrons_eV": 4.01, "least_unscreened_plasma_energy_over_polarisations_eV": 2.91, "polarisation_of_plasmon_and_onset": "across c", "lowest_plasmon_eV": 17.07, "interband_onset_eV": null, "reflectance_percent": {"450 nm": 49, "550 nm": 50, "633 nm": 56, "650 nm": 56}, "permittivity_at_633_nm": {"ε1": -2.5, "ε2": 17}, "dip_in_reflectance": {"wavelength_nm": 520, "reflectance_percent": 48}, "interband_ε2": {"0.5 eV": 54, "0.75 eV": 41, "1 eV": 36, "1.25 eV": 30, "1.5 eV": 21, "2 eV": 16, "3 eV": 11, "5 eV": 5.2}, "plasmonic_quality_−ε1/ε2_at_633_nm": 0.15, "colour_CIELAB": {"L*": 77, "a*": 4, "b*": 1, "C*": 5}, "sunlight_absorbed_by_an_opaque_piece_percent": 42, "daylight_through_a_10_nm_film_percent": 29, "width_of_hyperbolic_range_eV": 0.0, "absorption_of_a_small_sphere_in_water_um2_per_um3": {"400 to 700 nm": 18, "700 to 1350 nm": 5.7}, "mean_interband_ε2_from_800_to_2500_nm": 35}, "structure": {"cell": {"a": 4.196, "c": 10.122}, "sites": [["Sr", "2g", 0, 0.5, 0.2504], ["Ir", "1a", 0, 0, 0], ["Ir", "1b", 0.5, 0.5, 0], ["Ir", "2g", 0, 0.5, 0.6319], ["Ga", "1c", 0.5, 0.5, 0.5], ["Si", "1d", 0, 0, 0.5], ["Si", "2g", 0, 0.5, 0.8783]], "relaxed_in": "r²SCAN", "starting_structure": "a calculated one from the Alexandria database"}, "ground_state": {"method": "r²SCAN", "program": "dft", "energy_above_hull_meV_per_atom": 53, "magnetic_order": "none"}, "notes_on_the_results": {"notes": ["The free electrons' plasma energy is 4.01 eV (4.5 across c and 2.9 along c). The plasmon is given for light polarised across c, where the crystal conducts best. That polarisation's ε₁ first rises through zero at 1.09 eV, but with an ε₂ of 23 that is too damped to count as a plasmon. The lowest zero that is sharp, or has little loss, is the plasmon at 17.07 eV.", "Up to 8 eV, the mean ε₂ of the transitions between bands has a local peak of 54 at 0.5 eV. For light polarised across c, the ε₂ of the transitions between bands is already over 1 at 0.3 eV, the lowest energy that is looked at, so no onset is given. A clear window, in which it stays under 1 just above the plasmon, is looked for only where the plasmon lies under 5 eV.", "At 633 nm, by axis, ε is 1.1 + 18i across c and −9.9 + 14i along c. Depending on the polarisation, it reflects 51% across c and 65% along c, a contrast of 14 points.", "The absorption of a small sphere of it in water has no strong, clear peak between 0.5 and 5 eV, but rises to 60 μm² per μm³ by 5 eV. The sphere's plasmon needs ε₁ near −3.5 and a small ε₂.", "From 1.29 eV to 2.49 eV, ε₁ is negative for one polarisation and positive for another, and that is the widest of several such stretches. But to count as hyperbolic it has to be larger in size than ε₂ in both, and no such range is 0.05 eV wide. Within that stretch it comes nearest at 2.16 eV, where ε is 2.0 + 17i across c and −5.5 + 9.2i along c."]}, "run_times": {"this_property": ["r²SCAN single point with independent-particle optics (10 atoms, 384 k-points, 192-point k-mesh for the optics, 144 bands, k·p interpolation between the k-points): 1.8 min on 4 vCPUs (AMD EPYC)."]}}